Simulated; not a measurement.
{"formula": "Be2SiO4", "space_group": "R-3", "property": "relaxed structure and ground state", "method": {"name": "revPBE", "program": "dft", "in_general": "The crystal is relaxed with density functional theory in a plane-wave PAW code, using revPBE, a GGA functional, with spin. DFT starts from a learned potential's guess (PET-MAD or PET-OMat) where that lies near the starting structure, and from the starting structure too where the guess goes far. A few collinear magnetic orders are tried wherever a moment survives, and the relaxation keeps the starting symmetry unless such an order lowers it. All this is at 0 K, for perfectly ordered crystals, without zero-point energy, spin–orbit coupling, a Hubbard U or long-range dispersion forces."}, "structure": {"cell": {"a": 12.653, "c": 8.369}, "sites": [["Be", "18f", 0.0153, 0.2097, 0.4156], ["Be", "18f", 0.0165, 0.2111, 0.0844], ["Si", "18f", 0.0153, 0.211, 0.75], ["O", "18f", -0.0003, 0.6668, 0.5835], ["O", "18f", 0.0859, 0.2081, 0.5851], ["O", "18f", 0.0875, 0.2092, 0.2497], ["O", "18f", 0.0867, 0.2091, 0.9151]], "relaxed_in": "revPBE", "starting_structure": "a measured one from the Crystallography Open Database", "before_relaxation": {"space_group": "R-3", "cell": {"a": 12.472, "c": 8.251}, "sites": [["Be", "18f", 0.0159, 0.2102, 0.4156], ["Be", "18f", 0.0178, 0.2119, 0.0846], ["Si", "18f", 0.016, 0.2116, 0.7499], ["O", "18f", 0.0001, 0.6672, 0.5834], ["O", "18f", 0.0866, 0.2089, 0.5849], ["O", "18f", 0.0885, 0.2097, 0.2497], ["O", "18f", 0.0878, 0.2101, 0.915]]}}, "values": {"volume_Å3_per_atom": 9.21, "density_g_per_cm3": 2.84, "formation_energy_eV_per_atom": -2.61, "band_gap_eV": 5.86, "least_direct_gap_eV": 5.9, "magnetic_order": "none"}, "measured": ["Measured at an unlisted temperature: a = 12.472 Å and c = 8.251 Å (Downs and Gibbs, American Mineralogist 72, 769, 1987; COD 9001088). The relaxed volume is 4.4% larger. In the measured cell, the relaxed fractional coordinates put every atom within 0.02 Å of its measured place."], "notes_on_the_results": {"notes": ["Relaxed Be₂SiO₄: space group R-3, 42 atoms in the primitive cell, 9.21 Å³ per atom, 2.84 g/cm³", "Neighbours: Be1 and Be2 have 4 O at 1.66 to 1.68 Å [BeO₄ tetrahedron, angles 108 to 114°]. Si has 4 O (3 at 1.65 and 1 at 1.66 Å) [SiO₄ tetrahedron]. O1, O2, O3 and O4 have 1 Si at 1.65 to 1.66 Å and 2 Be at 1.66 to 1.68 Å. The shortest Be–Be distance is 2.77 Å, Be–Si 2.80 Å and Si–Si 3.79 Å.", "Formation energy: −2.610 eV per atom, from hcp Be (space group P6_3/mmc), Si (space group Fd-3m) and O₂ molecules.", "Magnetism: no moments survive from a start with parallel spins.", "Band gap (revPBE): 5.86 eV, indirect, from a point near k = (0, 0, 0.32) to Γ. At their nearest, the two edges' k-points lie 0.24 Å⁻¹ apart. The least direct gap is 5.90 eV, at Γ. Here k is in the reciprocal axes of the conventional cell."]}, "run_times": {"this_calculation": ["The learned potential PET-MAD, first guess at the structure, which DFT may not use (42 atoms): 22 s on 4 vCPUs (AMD EPYC).", "revPBE single point (42 atoms, 3×3×3 k-mesh, spin-polarised): 8 s on 4 vCPUs (AMD EPYC).", "revPBE single point (42 atoms, 5×5×5 k-mesh): 9 s on 16 vCPUs (AMD EPYC).", "revPBE relaxation (42 atoms, 3×3×3 k-mesh, 6 steps): 6 s on 16 vCPUs (AMD EPYC).", "revPBE single point with band energies (42 atoms, 3×3×3 k-mesh, bands at 51 k-points): 12 s on 16 vCPUs (AMD EPYC).", "revPBE single point with band energies (42 atoms, 3×3×3 k-mesh, bands at 10 k-points): 7 s on 4 vCPUs (AMD EPYC).", "Together these used 9.7 vCPU-minutes."]}}